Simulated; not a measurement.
{"formula": "BiAuOTe", "space_group": "P4/nmm", "property": "refractive index and optical absorption", "method": {"name": "r²SCAN by independent particles, moved to HSE06's gap, without excitons, local fields, phonons or spin–orbit coupling", "program": "dft", "known_error": "In our test on PbTe, whose gap spin–orbit coupling nearly closes, this method falsely made it a solar cell of 28% efficiency."}, "notes": ["If p, d or f levels of Bi, Au and Te form a band edge, spin–orbit coupling mixes them, which can shrink the spread between polarisations.", "The onsets share the error of HSE06's gap. In our tests on 56 compounds of Tl, Pb or Bi, HSE06 without spin–orbit coupling missed the measured gap by 0.5 eV on average, and was usually too wide.", "The remaining notes are on the crystal's structure and ground state.", "The ground state's two gaps alone don't show whether spin–orbit coupling has inverted the bands.", "Without spin–orbit coupling, the gap in r²SCAN of a compound of Pb, Bi or Po can be far wider than the real one, as it is in PbTe and Bi₂Te₃.", "With spin–orbit coupling a gap in r²SCAN is usually too narrow, unless the bands are inverted, so it needn't be nearer the real one than the gap without."], "caution": "Some of these results are doubtful; see the notes after them.", "structure": {"origin_choice": 2, "cell": {"a": 4.054, "c": 10.251}, "sites": [["Bi", "2c", 0.25, 0.25, 0.3812], ["Au", "2a", 0.75, 0.25, 0], ["O", "2b", 0.75, 0.25, 0.5], ["Te", "2c", 0.25, 0.25, 0.795]], "relaxed_in": "r²SCAN", "starting_structure": "a calculated one from the Open Quantum Materials Database"}, "values": {"refractive_index_at_long_wavelengths": 4.18, "electronic_permittivity": 17.5, "refractive_index_at_589_nm": 3.88, "refractive_index_at_589_nm_by_polarisation": {"across c": 3.51, "along c": 4.57}, "birefringence_at_long_wavelengths": 0.11, "birefringence_at_589_nm": 1.061, "abbe_number": null, "onset_of_direct_absorption_at_1_per_μm_eV": 0.91, "onset_above_band_gap_eV": 0.38, "onset_of_direct_absorption_at_10_per_μm_eV": 1.26, "direct_absorption_at_589_nm_per_μm": 26, "efficiency_of_an_ideal_solar_cell_0.5_μm_thick_by_direct_absorption_percent": 11.9}, "ground_state": {"method": "r²SCAN", "program": "dft", "energy_above_hull_meV_per_atom": 99, "magnetic_order": "none"}, "notes_on_the_results": {"notes": ["Spin–orbit coupling takes much of HSE06's least direct gap, so this spectrum, which lacks it, may be far from the real one.", "Every transition is moved up by 0.30 eV, which makes the least direct gap 0.84 eV, as in HSE06. The band gap in HSE06 is 0.52 eV, and without phonons nothing is absorbed between the two.", "The transition across r²SCAN's least direct gap, at Z, is allowed: its Kane energy 2|p|²/m is 3.39 eV, as a mean over polarisations (5.1 across c and 0.00 along c). That is summed over the 2 transitions within about 0.03 eV of the lowest.", "Some polarisation reaches 1 per μm at 0.87 eV, and at 1.33 eV all of them do, a spread of 0.45 eV. By axis, it is first reached at 0.87 eV across c and 1.33 eV along c.", "Up to 8 eV, the mean ε₂, smoothed by 0.1 eV, has peaks of 13 at 1.4 eV, 22 at 2.9 eV and 21 at 3.3 eV.", "Light of 589 nm lies above the direct gap, so the index there is the real part of a complex one, which we haven't tested and which can change fast with the wavelength. The mean index rises by 0.0960 from 656 to 486 nm, for an Abbe number of 30.1, which doesn't count, since the crystal absorbs at or near those wavelengths.", "Sunlight (AM1.5G) offers 66.0 mA/cm² above the band gap of 0.52 eV, of which a film 500 nm thick on a mirror, with no reflection at its front, absorbs 50.5 by direct transitions. With only the radiative loss of a perfect absorber with that gap, a film's efficiency would be 11.9%.", "Spin–orbit coupling, which is left out, narrows the least direct gap by 0.48 eV, and may move the onsets by as much. A solar cell's efficiency could be far from this one.", "Spin–orbit coupling may invert these bands, which would make this spectrum's edge false."]}, "run_times": {"this_property": ["HSE06 single point with band energies, 2 runs (8 atoms, 147 k-points): 24 s (bands at 8 k-points) and 30 s (bands at 5 k-points) on 16 vCPUs (AMD EPYC).", "r²SCAN single point with independent-particle optics (8 atoms, 196 k-points, 98-point k-mesh for the optics, 89 bands, k·p interpolation between the k-points): 38 s on 4 vCPUs (AMD EPYC).", "r²SCAN single point with independent-particle optics (8 atoms, 196 k-points, 1 k-point for the optics, 12 empty bands): 14 s on 4 vCPUs (AMD EPYC).", "Together these used 18 vCPU-minutes."]}}